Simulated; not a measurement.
{"formula": "LaAl2", "space_group": "Fd-3m", "property": "the elastic constants, and the bulk, shear and Young's moduli", "method": {"name": "small strains, starting from the crystal as relaxed in r²SCAN+D4", "program": "our DFT code", "run_in": "r²SCAN+D4", "as_run": ["Our DFT code strained the relaxed crystal, in r²SCAN+D4."], "in_general": "The cell is strained slightly along each independent direction, its atoms are relaxed, and the elastic constants are read from the stresses, in the ground state's own method and magnetic order. The moduli are Hill's means for a dense polycrystal at 0 K. They say how a perfect crystal gives at first, and nothing of when it yields or breaks. Our DFT code, VASP or ABINIT gives the forces and stresses, and our own scripts fit the constants to them. Outside our DFT code they also relax the atoms, and they correct VASP's stress for its cutoff."}, "notes": ["Our DFT code strained the relaxed crystal, in r²SCAN+D4."], "structure": {"origin_choice": 2, "cell": {"a": 8.106}, "sites": [["La", "8a", 0.125, 0.125, 0.125], ["Al", "16d", 0.5, 0.5, 0.5]], "relaxed_in": "r²SCAN+D4", "starting_structure": "a calculated one from the Materials Project"}, "values": {"bulk_modulus_in_GPa": 72, "shear_modulus_in_GPa": 49, "Young's_modulus_in_GPa": 121}, "notes_on_the_results": {"notes": ["Elastic constants in GPa (atoms relaxed under strains of about 2%): C₁₁ = 150, C₁₂ = 32.4, C₄₄ = 43.9.", "A polycrystal, by Hill's mean: bulk modulus 71.6 GPa, shear modulus 49.4 GPa, Young's modulus 121 GPa, Poisson's ratio 0.22.", "A scan of these strained cells with the program dftd4 found no sharp step in D4."]}, "run_times": {"this_calculation": ["Our DFT code, r²SCAN+D4 relaxation in a fixed cell for the elastic constants, 3 runs (6 atoms, 12×12×12 k-mesh): from 3 s (1 step) to 26 s (3 steps) on 16 vCPUs, summing to 49 s.", "dftd4, D4 dispersion coefficients under strain (6 atoms): 1 s on 4 vCPUs (AMD EPYC).", "Together these used 13 vCPU-minutes."]}}